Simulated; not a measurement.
{"title": "On NiCl₂(10-14), one Ni atom takes 2 PEt₃", "sort": "ligand addition", "process": "A model of a step in thermal atomic layer etching. Materials and reagents are varied systematically, so this pair needn't be a known or workable etch.", "surface": "NiCl₂(10-14). The reacting atom is one of the top Ni atoms, chosen for its low coordination. It starts with 5 Cl as neighbours, of which no Cl is terminal.", "notation": "Each energy is that of its equation's right side less the left, so it's negative where energy is released. What isn't in square brackets is a gas. PEt₃ is triethylphosphine.", "series": [{"series": "On chlorides, heavier halides and chlorinated surfaces, a metal atom takes 2 PEt₃", "what_changes": "the surface", "here": "NiCl₂(10-14)"}, {"series": "On the (10-14) face of a dichloride of the CdCl₂ type, a metal atom takes 2 PEt₃", "what_changes": "the compound", "here": "NiCl₂"}, {"series": "On NiCl₂(10-14), one Ni atom takes 2 of a neutral base", "what_changes": "the ligand", "here": "PEt₃"}, {"series": "On NiCl₂(10-14), one Ni atom takes one PEt₃ after another", "what_changes": "their number", "here": 2}], "method": {"slab": "The slab was cut from the crystal, at r²SCAN+rVV10's lattice, as a stoichiometric and nonpolar one whose ending the learned potential PET-MAD chose. Both its sides were relaxed in r²SCAN+rVV10 before its lowest atoms were held. Its ions start in high spin, all parallel. The searches for lower electronic states keep that order, and no Hubbard U is used. For this record DFT relaxed all but the 18 held atoms of the slab's 72 (Ni₂₄Cl₄₈), in a periodic cell of 12.48 by 12.48 Å at 112° (1.44 nm²) that is 27.5 Å high.", "dft": "Plane-wave PAW DFT in our DFT code, with a cutoff of 570 eV (around which the plane waves fade out), the Γ point alone, Gaussian smearing of 0.02 eV and a dipole correction. Each gas is one molecule in a box, at the same cutoff. Structures were converged on r²SCAN+rVV10's own forces, to 0.03 eV/Å unless a doubt says otherwise, by our optimiser, in which a learned potential only chooses the next point. Each energy is then a single point with a search for lower electronic states, magnetic ones included. The values in HSE06-D3(BJ), rev-vdW-DF2, RPBE and ωB97M-V are such single points on r²SCAN+rVV10's structures, and not those methods' own minima or saddles. RPBE has no dispersion term, so can put a state that dispersion binds, as it does a large adsorbed molecule, far too high.", "search": "Each changed surface was searched with the potential PET-MAD-S 1.6, learned from r²SCAN without spin, with D3(BJ) added, in 288 to 720 relaxations from random starts, short hot dynamics, ligands placed anew and hops of anions. That potential was shown Mg in place of Ni, and Zn for the reacting atom, and in a second search Ni itself there, for low spin. The lowest forms were then annealed and ranked again by a second learned potential, for further starts. Only forms in which every ligand is whole and bonded to the reacting atom, and no other metal atom has moved by over 1.6 Å, were counted. Those counts include a deeper search, from new starts and with more moves of anions, for the surface with 2 PEt₃ on its Ni atom and the surface without its Ni atom and 2 Cl. The vacancy was also searched without the limit on moves, which gained 0.1 eV at most. More starts were then made from these states' forms and their relatives' (with other ligands, or more or fewer, on this slab or a like one), and most were first relaxed and ranked with a second learned potential. Such a start led DFT to the given form of [the surface with 2 PEt₃ on its Ni atom]. This record's counts and times leave out that ranking, and the starts that weren't kept. Molecules' shapes and spins were searched with the learned potential OrbMol-v2. DFT relaxed the lowest one or few of each, and its own lowest is given. A lower form may exist.", "crystal": "The bulk crystal is NiCl₂ in the space group R-3m, relaxed in r²SCAN+rVV10, with a 7×7×7 mesh of k-points. It starts as a ferromagnet, and its largest moment in μB ends at 1.7 in HSE06-D3(BJ), 1.5 in RPBE, 1.4 in rev-vdW-DF2, 1.6 in r²SCAN+rVV10 and 1.7 in ωB97M-V."}, "known_errors": ["This sort of step hasn't been checked against measurements on surfaces.", "A search with twice the effort and another seed led DFT to a form of one of the changed surfaces over 0.1 eV lower in 11 of 46 repeated cases (by up to 1.33 eV). Those repeats were made without any deeper search. On halides, slabs with 1.5 to 2.1 times the atoms changed 12 cases' energies by 0.076 eV on average (2.1% of their mean size), and by at most 0.22. VASP, on the same structures and where it found the same total moments, changed 26 cases' energies by 0.035 eV on average (1.3% of their mean size), and by at most 0.18. A finer k-mesh changed 24 cases' energies by 0.007 eV on average (0.2% of their mean size), and by at most 0.08.", "With two or more ligands on the atom, one search alone can miss a far lower form. ", "Molecules and crystals passed our check of the changes between like cases, against measured or tabulated enthalpies, which include the vibrations that these energies lack. r²SCAN+rVV10's mean errors, with their shares of the enthalpies' mean size, were 0.17 eV (5%) for 19 sublimations of halides, 0.10 eV (9%) for 13 gaseous dimers and adducts, 0.31 eV (33%) for 9 gas reactions that each exchange two to four F for Cl (half of it from InF₃ alone) and 0.33 eV (35%) for 4 reactions that form gaseous acetylacetonates. In the first two groups its values mostly lie above the enthalpies. On r²SCAN+rVV10's structures the four shares were 4, 8, 50 and 52% in HSE06-D3(BJ); 11, 10, 39 and 46% in rev-vdW-DF2; 43, 42, 41 and 53% in RPBE; 4, 5, 35 and 24% in ωB97M-V.", "Energies are electronic ones, extrapolated to no smearing, with no zero-point, thermal or entropy terms and no spin–orbit coupling. They hold for this slab and coverage, and the slab's size wasn't varied for this case.", "These are differences between minima. No barrier was calculated, nor any decomposition of the ligands, and each gas is the one written molecule, though some would condense or form larger ones."], "values": [{"quantity": "energy to take up the last ligand", "definition": "[the surface with 1 PEt₃ on its Ni atom] + PEt₃ → [the surface with 2 PEt₃ on its Ni atom]", "eV": {"r²SCAN+rVV10": -0.29, "HSE06-D3(BJ)": -0.01}}, {"quantity": "energy for the atom to leave with its ligands", "definition": "[the surface with 2 PEt₃ on its Ni atom] → [the surface without its Ni atom and 2 Cl] + NiCl₂(PEt₃)₂", "eV": {"r²SCAN+rVV10": 2.02, "HSE06-D3(BJ)": 1.91, "rev-vdW-DF2": 1.73}}, {"quantity": "energy for the atom to leave as its plain halide", "definition": "[the starting surface] → [the surface without its Ni atom and 2 Cl] + NiCl₂", "eV": {"r²SCAN+rVV10": 3.42, "HSE06-D3(BJ)": 3.31, "rev-vdW-DF2": 2.75, "RPBE": 1.39, "ωB97M-V": 3.47}, "agreement": "The 4 methods with dispersion agree on the sign, and span 0.72 eV, or 21% of r²SCAN+rVV10's value. RPBE, without dispersion, has the same sign as r²SCAN+rVV10."}, {"quantity": "energy of the whole removal from this site", "definition": "[the starting surface] + 2 PEt₃ → [the surface without its Ni atom and 2 Cl] + NiCl₂(PEt₃)₂", "eV": {"r²SCAN+rVV10": -0.11, "HSE06-D3(BJ)": 0.09, "rev-vdW-DF2": -0.87, "RPBE": -0.92, "ωB97M-V": 0.36}, "agreement": "The 4 methods with dispersion disagree on the sign, and span 1.23 eV, at least twice the size of r²SCAN+rVV10's value. RPBE, without dispersion, has the same sign as r²SCAN+rVV10."}, {"quantity": "energy of the whole removal from the bulk crystal", "definition": "[one Ni atom's share of the bulk crystal] + 2 PEt₃ → NiCl₂(PEt₃)₂", "eV": {"r²SCAN+rVV10": -0.92, "HSE06-D3(BJ)": -0.65, "rev-vdW-DF2": -1.59, "RPBE": -1.42, "ωB97M-V": -0.49}, "agreement": "The 4 methods with dispersion agree on the sign, and span 1.10 eV, or 120% of r²SCAN+rVV10's value. RPBE, without dispersion, has the same sign as r²SCAN+rVV10."}], "notes": ["For the surface with 2 PEt₃ on its Ni atom, a form whose total moment is 2 μB larger lies only 0.13 eV higher in r²SCAN+rVV10. The other methods didn't calculate it.", "With 2 PEt₃, the Ni atom has moved 2.9 Å from its site, and is already partly removed.", "For NiCl₂(PEt₃)₂, a form whose total moment is 2 μB larger lies only 0.19 eV higher in r²SCAN+rVV10. The other methods didn't calculate it.", "In rev-vdW-DF2 a slab has next to no gap where r²SCAN+rVV10 gives it one, so those values are less sure.", "HSE06-D3(BJ)'s values are less sure, since the program warned of the surface with 2 PEt₃ on its Ni atom (dispersion reference change)."], "states": {"about": "All of these are r²SCAN+rVV10's, unless a key names another method. An atom's number is its place in the cell, and a bonded neighbour is any atom within about 1.3 times the sum of the covalent radii. Atoms' moments are Hirshfeld's. A slab's gap and edges are those of the whole thin slab at its k-points, surface states and underside included, so they aren't the material's own. Where a molecule has no bound empty level, its LUMO is a state of its box. The dipole is the whole cell's, and is positive where its positive end is on top. Numbers differ from state to state. Positions are those of the reacting atom, its ligands and their bonded neighbours, or of the atoms around a vacancy, with the vacuum along +z.", "each": [{"state": "the starting surface", "formula": "Ni₂₄Cl₄₈", "bonded_neighbours_Å": {"Ni23": "Cl61 2.30, Cl66 2.30, Cl48 2.32, Cl58 2.41, Cl57 2.41"}, "bonds_that_tie_it_to_the_surface_Å": {"Ni23": [2.3, 2.3, 2.32, 2.41, 2.41]}, "bader_charges_e": {"Ni23": 1.11}, "moments_muB": {"cell": 48.0, "Ni23": 1.62, "sizes on the other Ni": "1.59 to 1.62"}, "gap_eV": {"r²SCAN+rVV10": 1.77, "HSE06-D3(BJ)": 3.66}, "band_edges_from_the_vacuum_eV": {"r²SCAN+rVV10": {"highest_filled": -6.74, "lowest_empty": -4.97}, "HSE06-D3(BJ)": {"highest_filled": -7.54, "lowest_empty": -3.88}}, "dipole_e_Å": 0.0, "positions_Å": "Ni23 9.66 1.98 13.49; Cl48 9.74 2.10 11.17; Cl57 9.17 4.34 13.56; Cl58 12.03 2.41 13.56; Cl61 10.26 -0.20 13.86; Cl66 7.41 1.73 13.87"}, {"state": "the surface with 1 PEt₃ on its Ni atom", "formula": "Ni₂₄PC₆H₁₅Cl₄₈", "other_starts_relaxed_by_dft_lie_higher_by_eV": [0.1, 0.11, 0.11, 0.12, 0.17, 0.36], "bonded_neighbours_Å": {"Ni23": "P73 2.32, Cl66 2.37, Cl61 2.38, Cl57 2.47, Cl58 2.48, Cl48 2.54"}, "bonds_that_tie_it_to_the_surface_Å": {"Ni23": [2.37, 2.38, 2.47, 2.48, 2.54]}, "ligands'_bonds_to_metal_atoms_Å": ["PEt₃: P73–Ni23 2.32"], "rise_from_its_starting_place_Å": 0.33, "bader_charges_e": {"Ni23": 0.99, "P73": 1.7, "sum over the ligands": 0.29}, "moments_muB": {"cell": 48.0, "Ni23": 1.54, "sizes on the other Ni": "1.59 to 1.62"}, "gap_eV": {"r²SCAN+rVV10": 1.18, "HSE06-D3(BJ)": 2.97}, "dipole_e_Å": 0.85}, {"state": "the surface with 2 PEt₃ on its Ni atom", "formula": "Ni₂₄P₂C₁₂H₃₀Cl₄₈", "other_starts_relaxed_by_dft_lie_higher_by_eV": [0.07, 0.13, 0.18, 0.25, 0.27, 0.3, 0.31, 0.42], "bonded_neighbours_Å": {"Ni23": "P95 2.15, P73 2.16, Cl66 2.23, Cl61 2.24"}, "bonds_that_tie_it_to_the_surface_Å": {"Ni23": [2.23, 2.24]}, "ligands'_bonds_to_metal_atoms_Å": ["PEt₃: P73–Ni23 2.16", "PEt₃: P95–Ni23 2.15"], "rise_from_its_starting_place_Å": 2.49, "bader_charges_e": {"Ni23": 0.5, "P73": 1.76, "P95": 1.78}, "moments_muB": {"cell": 46.0, "Ni23": 0.01, "sizes on the other Ni": "1.59 to 1.62"}, "gap_eV": {"r²SCAN+rVV10": 0.84, "HSE06-D3(BJ)": 2.99}, "band_edges_from_the_vacuum_eV": {"r²SCAN+rVV10": {"highest_filled": -4.43, "lowest_empty": -3.59}, "HSE06-D3(BJ)": {"highest_filled": -5.55, "lowest_empty": -2.56}}, "dipole_e_Å": 1.6, "positions_Å": "Ni23 10.67 1.01 15.97; Cl61 10.40 -0.40 14.26; Cl66 12.78 0.31 16.16; P73 11.11 2.76 17.17; C74 12.80 3.42 16.84; C75 13.06 4.84 17.33; C76 10.00 4.19 16.82; C77 9.72 5.16 17.96; C78 11.12 2.52 18.99; C79 11.80 1.23 19.42; H80 13.49 2.71 17.28; H81 12.95 3.36 15.76; H82 12.92 4.95 18.41; H83 14.10 5.09 17.11; H84 12.44 5.57 16.82; H85 10.46 4.70 15.97; H86 9.07 3.79 16.42; H87 9.10 5.98 17.58; H88 10.62 5.59 18.37; H89 9.17 4.68 18.78; H90 11.63 3.39 19.42; H91 10.09 2.56 19.35; H92 12.83 1.18 19.08; H93 11.79 1.14 20.51; H94 11.28 0.36 19.00; P95 8.56 0.89 16.38; C96 8.06 -0.87 16.35; C97 8.91 -1.78 17.22; C98 8.03 1.45 18.05; C99 6.56 1.24 18.41; C100 7.34 1.69 15.28; C101 7.56 1.39 13.80; H102 8.11 -1.18 15.31; H103 7.00 -0.91 16.64; H104 8.57 -2.81 17.13; H105 9.96 -1.75 16.90; H106 8.86 -1.50 18.28; H107 8.67 0.94 18.77; H108 8.27 2.52 18.12; H109 5.89 1.78 17.74; H110 6.37 1.59 19.42; H111 6.28 0.18 18.37; H112 6.35 1.36 15.60; H113 7.40 2.77 15.49; H114 8.52 1.73 13.45; H115 7.48 0.32 13.60; H116 6.76 1.85 13.20"}, {"state": "PEt₃", "formula": "PC₆H₁₅", "other_starts_relaxed_by_dft_lie_higher_by_eV": [0.1], "bader_charges_e": {"P1": 1.51}}, {"state": "the surface without its Ni atom and 2 Cl", "formula": "Ni₂₃Cl₄₆", "other_starts_relaxed_by_dft_lie_higher_by_eV": [0.0, 1.11], "bonded_neighbours_Å": {"Cl47": "Ni19 2.32, Ni16 2.32", "Cl57": "Ni23 2.20, Ni19 2.41", "Cl56": "Ni22 2.20, Ni16 2.41", "Ni23": "Cl57 2.20, Cl59 2.24, Cl60 2.29, Cl58 2.30", "Ni22": "Cl56 2.20, Cl63 2.24, Cl54 2.29, Cl45 2.29", "Cl59": "Ni23 2.24, Ni17 2.34", "Ni21": "Cl52 2.36, Cl53 2.37, Cl55 2.38, Cl58 2.40, Cl33 2.40, Cl60 2.44", "Ni17": "Cl61 2.29, Cl33 2.32, Cl59 2.34, Cl48 2.39, Cl60 2.41"}, "moments_muB": {"cell": 46.0, "sizes on the other Ni": "1.59 to 1.64"}, "gap_eV": {"r²SCAN+rVV10": 1.41, "HSE06-D3(BJ)": 3.27}, "dipole_e_Å": 0.2, "positions_Å": "Ni17 15.47 -1.84 13.50; Ni21 15.00 0.59 11.11; Ni22 6.77 4.25 13.47; Ni23 12.85 0.17 13.47; Cl47 9.73 2.09 11.12; Cl56 8.97 4.28 13.61; Cl57 12.05 2.21 13.61; Cl59 13.18 -2.00 13.97"}, {"state": "NiCl₂(PEt₃)₂", "formula": "NiP₂C₁₂H₃₀Cl₂", "other_starts_relaxed_by_dft_lie_higher_by_eV": [0.06, 0.19, 0.23], "bonded_neighbours_Å": {"Ni1": "Cl3 2.16, Cl2 2.16, P4 2.20, P26 2.20"}, "bader_charges_e": {"Ni1": 0.54, "Cl2": -0.6, "Cl3": -0.6, "P4": 1.77, "P26": 1.77}, "homo_lumo_gap_eV": {"r²SCAN+rVV10": 2.2, "HSE06-D3(BJ)": 4.27}, "positions_Å": "Ni1 10.23 10.17 10.47; Cl2 9.98 8.12 9.86; Cl3 10.22 12.25 11.03; P4 9.85 9.72 12.58; C5 9.78 7.96 13.11; C6 11.13 7.25 13.12; C7 8.22 10.36 13.12; C8 7.06 9.75 12.34; C9 11.03 10.50 13.75; C10 12.47 10.52 13.26; H11 9.33 7.94 14.11; H12 9.10 7.46 12.42; H13 11.80 7.66 13.87; H14 11.61 7.32 12.14; H15 10.99 6.19 13.34; H16 8.12 10.17 14.20; H17 8.27 11.44 12.97; H18 6.12 10.20 12.64; H19 6.99 8.68 12.49; H20 7.19 9.92 11.27; H21 10.94 9.99 14.71; H22 10.67 11.53 13.89; H23 13.12 10.99 14.00; H24 12.54 11.10 12.33; H25 12.85 9.52 13.06; P26 10.67 10.62 8.36; C27 11.13 12.33 7.90; C28 12.52 12.76 8.36; C29 11.98 9.57 7.62; C30 13.15 9.28 8.56; C31 9.22 10.30 7.29; C32 8.01 11.15 7.67; H33 11.04 12.41 6.81; H34 10.38 12.99 8.34; H35 13.30 12.20 7.85; H36 12.68 13.82 8.14; H37 12.63 12.62 9.43; H38 11.49 8.64 7.34; H39 12.32 10.06 6.70; H40 13.63 10.19 8.90; H41 12.79 8.74 9.44; H42 13.90 8.67 8.06; H43 9.51 10.46 6.25; H44 8.99 9.24 7.41; H45 8.20 12.21 7.54; H46 7.74 10.99 8.72; H47 7.15 10.89 7.05"}, {"state": "NiCl₂", "formula": "NiCl₂", "bonded_neighbours_Å": {"Ni1": "Cl3 2.04, Cl2 2.04"}, "bader_charges_e": {"Ni1": 0.99, "Cl3": -0.49}, "moments_muB": {"molecule": 2.0, "Ni1": 1.55, "Cl2": 0.22, "Cl3": 0.22}}]}, "run_times": ["r²SCAN+rVV10 relaxation in our DFT code, with the learned potential PET-MAD choosing the steps, 25 runs (69 to 116 atoms): 149 to 1,293 s each on 16 vCPUs (AMD EPYC, AMD EPYC 9755, Intel Xeon).", "r²SCAN+rVV10 single point in our DFT code, with a search for lower electronic states, 25 runs (69 to 116 atoms): 85 to 892 s each on 16 vCPUs (AMD EPYC, AMD EPYC 9755, Intel Xeon).", "search for low forms with the learned potential PET-MAD and D3(BJ), 7 runs (69 to 116 atoms): 716 to 2,994 s each on 16 vCPUs (AMD EPYC, Intel Xeon).", "search for low forms with the learned potential PET-MAD and D3(BJ), 3 runs (69 to 72 atoms): 618 to 865 s each on 32 vCPUs (AMD EPYC, Intel Xeon).", "rev-vdW-DF2 single point in our DFT code, with a search for lower electronic states, 5 runs (69 to 116 atoms): 76 to 194 s each on 16 vCPUs (AMD EPYC, AMD EPYC 9755).", "RPBE single point in our DFT code, with a search for lower electronic states, 5 runs (69 to 116 atoms): 42 to 151 s each on 16 vCPUs (AMD EPYC, AMD EPYC 9755, Intel Xeon).", "HSE06-D3(BJ) single point in our DFT code, with a search for lower electronic states, 3 runs (69 to 72 atoms): 21 to 25 s each on one H200.", "ωB97M-V single point in our DFT code, with a search for lower electronic states, 3 runs (69 to 72 atoms): 49 to 63 s each on one H200.", "anneals by molecular dynamics, and relaxations with a learned potential, and not DFT, 4 runs (69 to 116 atoms): 94 to 127 s each on one shared H100.", "HSE06-D3(BJ) single point in our DFT code, with a search for lower electronic states (94 atoms): 1,288 s on 16 vCPUs (Intel Xeon).", "HSE06-D3(BJ) single point in our DFT code, with a search for lower electronic states (116 atoms): 47 s on one H100.", "search for a molecule's low forms with the learned potential OrbMol-v2, 3 runs (3 to 47 atoms): 17 to 331 s each on 8 vCPUs (AMD EPYC, Intel Xeon).", "r²SCAN+rVV10 relaxation of a molecule in our DFT code, with the learned potential OrbMol-v2 choosing the steps, 7 runs (3 to 47 atoms): 30 to 1,064 s each on 16 vCPUs (AMD EPYC, Intel Xeon).", "r²SCAN+rVV10 single point of a molecule in our DFT code, with a search for lower electronic states, 3 runs (3 to 22 atoms): 62 to 88 s each on 8 vCPUs (AMD EPYC).", "rev-vdW-DF2 single point of a molecule in our DFT code, with a search for lower electronic states, 2 runs (3 to 22 atoms): 40 to 54 s each on 8 vCPUs (AMD EPYC).", "RPBE single point of a molecule in our DFT code, with a search for lower electronic states, 2 runs (3 to 22 atoms): 18 to 25 s each on 8 vCPUs (AMD EPYC).", "HSE06-D3(BJ) single point of a molecule in our DFT code, with a search for lower electronic states, 2 runs (3 to 22 atoms): 13 to 15 s each on one H200.", "ωB97M-V single point of a molecule in our DFT code, with a search for lower electronic states, 2 runs (3 to 22 atoms): 21 to 22 s each on one H200.", "r²SCAN+rVV10 single point of a molecule in our DFT code, with a search for lower electronic states, 4 runs (47 atoms): 227 to 364 s each on 16 vCPUs (Intel Xeon).", "rev-vdW-DF2 single point of a molecule in our DFT code, with a search for lower electronic states (47 atoms): 51 s on 16 vCPUs (AMD EPYC).", "RPBE single point of a molecule in our DFT code, with a search for lower electronic states (47 atoms): 87 s on 16 vCPUs (Intel Xeon).", "HSE06-D3(BJ) single point of a molecule in our DFT code, with a search for lower electronic states (47 atoms): 708 s on 16 vCPUs (AMD EPYC 9755).", "a run of our DFT code that needed more memory (47 atoms): 559 s on 16 vCPUs (AMD EPYC).", "ωB97M-V single point of a molecule in our DFT code, with a search for lower electronic states (47 atoms): 682 s on 32 vCPUs (AMD EPYC).", "r²SCAN+rVV10 single point of the bulk crystal in our DFT code, with a search for lower electronic states (3 atoms): 4 s on 16 vCPUs (AMD EPYC).", "rev-vdW-DF2 single point of the bulk crystal in our DFT code, with a search for lower electronic states (3 atoms): 5 s on 16 vCPUs (AMD EPYC).", "RPBE single point of the bulk crystal in our DFT code, with a search for lower electronic states (3 atoms): 4 s on 16 vCPUs (AMD EPYC).", "HSE06-D3(BJ) single point of the bulk crystal in our DFT code, with a search for lower electronic states (3 atoms): 46 s on 16 vCPUs (AMD EPYC).", "ωB97M-V single point of the bulk crystal in our DFT code, with a search for lower electronic states (3 atoms): 14 s on one H200."]}